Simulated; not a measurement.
{"formula": "Pt3Cu2Zn", "space_group": "P-3m1", "property": "orbital make-up of the electronic states", "method": {"name": "r²SCAN, with Löwdin's projections of the states", "program": "our DFT code", "known_error": "In our tests on 61 crystals, our DFT code and VASP agreed within 0.05 eV on a centre and 1 point on a share nine times in ten, but another choice of orbitals often changes a share by 10 to 60% of itself, and typically moves a centre by 0.1 eV, or by 0.3 for an early metal's d and 0.7 for a metal's p."}, "notes": ["Our DFT code projects the states on free atoms' orbitals, made orthogonal by Löwdin's method, and our own script averages over energy, so counts and shares are approximate.", "A shell's centre is the mean energy of the middle 80% of its filled states, over all its element's atoms, and its marks are the means around their 10% and 90% points. Its count includes its share of the bonds, so a formally empty shell has one too.", "In our tests against measurement (in arXiv:1505.05245 and arXiv:2007.11150), r²SCAN put the d states of Zn and Cd 1.6 to 3.2 eV too high.", "Energies are from the Fermi level, and states are counted down to −12 eV, or −17 for Zn 3d. A shell may have gaps between its marks, so its centre is a mean and needn't be a level. Weight in a distant band can pull a mark far out, and the centre too.", "Densities of states are of both spins, and are converged to about 5%, except beside narrow peaks and in dips. Those at the Fermi level are averaged over about 0.1 eV, so beside a steep edge they take in its tail.", "The rest of the states lies in shells that aren't named, such as most elements' outer s, or in no orbital, as between the atoms. Most metals' empty p shells aren't projected on, so their neighbours' counts and shares take in part of that weight.", "These states are calculated without spin–orbit coupling, which would split Pt 5d."], "structure": {"cell": {"a": 4.251, "c": 5.21}, "sites": [["Pt", "1a", 0, 0, 0], ["Pt", "2d", "1/3", "2/3", 0.3337], ["Cu", "2d", "1/3", "2/3", 0.8381], ["Zn", "1b", 0, 0, 0.5]], "relaxed_in": "r²SCAN", "starting_structure": "a calculated one from the Alexandria database"}, "values": {"filled_shells": {"Pt 5d": {"electrons_per_atom": 9.3, "centre_eV": -2.95, "lower_mark_eV": -5.4, "upper_mark_eV": -0.7}, "Cu 3d": {"electrons_per_atom": 9.7, "centre_eV": -2.28, "lower_mark_eV": -4.2, "upper_mark_eV": -0.9}, "Zn 3d": {"electrons_per_atom": 10.0, "centre_eV": -7.04, "lower_mark_eV": -7.3, "upper_mark_eV": -5.6}}, "states_at_the_fermi_level_per_eV_per_atom": 0.29, "mean_states_per_eV_per_atom_in_ranges_from_the_fermi_level": {"−1.5 to 0 eV": 1.42, "−0.3 to 0 eV": 0.58, "0 to 0.3 eV": 0.2, "0 to 1.5 eV": 0.25}, "shares_at_the_fermi_level_percent": {"Pt 5d": 51, "Cu 3d": 23, "the rest": 26}, "states_at_the_fermi_level_per_eV_per_atom_of_its_element": {"Pt 5d": 0.3, "Cu 3d": 0.2, "Zn 3d": 0.006}}, "ground_state": {"method": "r²SCAN", "program": "our DFT code", "energy_above_hull_meV_per_atom": 10, "magnetic_order": "none"}, "notes_on_the_results": {"notes": ["Within 1.5 eV of the Fermi level the density of states, per eV and atom and averaged over about 0.1 eV, is highest (2.74) at the lower end of that range. Within 1.5 eV of the Fermi level it is lowest (0.17) at +0.55 eV."]}, "run_times": {"this_property": ["Our DFT code, r²SCAN single point with density of states (6 atoms, 700 k-points, 4,212-point k-mesh for the density of states): 10 s on 16 vCPUs (AMD EPYC)."]}}